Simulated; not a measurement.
{"formula": "NbRh2Cu", "space_group": "P4/mmm", "property": "electric field gradients and quadrupole couplings", "method": {"name": "r²SCAN", "program": "dft", "known_error": "In our tests on 74 crystals, 83 quadrupole couplings of various elements lay typically 10% from the measured ones, and within 25% four times in five, though small ones can be far off."}, "notes": ["The gradients are for atoms at rest. Vzz is the tensor's principal value of largest size. A coupling is the size of eQVzz/h, for the isotope's tabulated quadrupole moment Q (Stone, IAEA, INDC(NDS)-0833, 2021)."], "caution": "Some of these results are doubtful; see the notes after them.", "values": {"sites": {"Nb": {"Vzz_1e21_V_per_m2": -0.66, "asymmetry": 0.0, "isotope": "93Nb", "quadrupole_coupling_size_MHz": 5.12, "highest_NQR_line_MHz": 0.853}, "Rh": {"Vzz_1e21_V_per_m2": -7.26, "asymmetry": 0.76}, "Cu": {"Vzz_1e21_V_per_m2": -2.79, "asymmetry": 0.0, "Vzz_axis": "along c", "isotope": "63Cu", "quadrupole_coupling_size_MHz": 14.8, "highest_NQR_line_MHz": 7.42}}}, "structure": {"cell": {"a": 3.975, "c": 3.552}, "sites": [["Nb", "1a", 0, 0, 0], ["Rh", "2e", 0, 0.5, 0.5], ["Cu", "1c", 0.5, 0.5, 0]], "relaxed_in": "r²SCAN", "starting_structure": "a calculated one from the Alexandria database"}, "ground_state": {"method": "r²SCAN", "program": "dft", "energy_above_hull_meV_per_atom": 0, "magnetic_order": "none"}, "notes_on_the_results": {"notes": ["By Löwdin's projections, Cu's d orbitals hold 9.67 electrons, and dxy + dx²−y² − (dxz + dyz)/2 − dz² is −0.04, with z along the axis of Vzz. These counts move charge from anions to cations, so they compare only between sites with like neighbours, and to about 0.03 electron. A positive imbalance makes Vzz more positive, but uneven p orbitals, which aren't counted, often outweigh it.", "At Nb and Rh, a coarser mesh of k-points may change the gradient by up to a quarter, or by 0.04 × 10²¹ V/m² where it is small."]}, "run_times": {"this_property": ["r²SCAN single point with electric field gradients (4 atoms, 17,248 k-points): 19 s on 16 vCPUs (AMD EPYC).", "r²SCAN single point with electric field gradients (4 atoms, 7,168 k-points): 28 s on 4 vCPUs (AMD EPYC).", "r²SCAN single point (4 atoms, 3,744 k-points): 25 s on 4 vCPUs (AMD EPYC).", "Together these used 8.6 vCPU-minutes."]}}